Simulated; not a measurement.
{"formula": "Na4PbS4", "space_group": "P-42_1c", "property": "Bader charges", "method": {"name": "r²SCAN, with Bader's analysis of the density", "program": "our DFT code", "known_error": "In our tests on over 100 crystals, our DFT code's and VASP's mean charges of an element differed by 0.01 e in the median, and by about 0.3 e at most, in perchlorates, where our DFT code's match a calculation with all the electrons."}, "notes": ["A Bader charge is not an oxidation state: in a salt it's usually smaller, and in an alloy it also counts how the atoms share the space.", "Our own script averages the atoms' charges, and gives any maximum of the density on a bond between two like atoms of a non-metal or metalloid to those atoms.", "The values leave out spin–orbit coupling."], "caution": "The crystal's structure or ground state is in some doubt; see the notes after the results.", "values": {"mean_charges_e": {"Na": 0.86, "Pb": 1.19, "S": -1.15}, "mean_basin_volumes_Å3": {"Na": 10.2, "Pb": 22.9, "S": 38.5}}, "structure": {"cell": {"a": 7.882, "c": 7.016}, "sites": [["Na", "8e", 0.0927, 0.3045, 0.4703], ["Pb", "2a", 0, 0, 0], ["S", "8e", 0.0992, 0.7523, 0.8059]], "relaxed_in": "r²SCAN", "starting_structure": "a calculated one from the Open Quantum Materials Database"}, "ground_state": {"method": "r²SCAN", "program": "our DFT code", "energy_above_hull_meV_per_atom": 9, "magnetic_order": "none"}, "notes_on_the_results": {"notes": ["The remaining notes are on the crystal's structure and ground state.", "Spin–orbit coupling narrows the gap in r²SCAN little, if at all. In our tests on such compounds of Pb, Bi or Po, that gap was typically 20 to 30% narrower than HSE06's, which may itself be too wide."]}, "run_times": {"this_property": ["Our DFT code, r²SCAN single point with Bader charges (18 atoms, 96 k-points): 38 s on 4 vCPUs (Intel Xeon)."]}}